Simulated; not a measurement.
{"formula": "LiYS2", "space_group": "R-3m", "property": "electric field gradients and quadrupole couplings", "method": {"name": "r²SCAN", "program": "dft", "known_error": "In our tests on 74 crystals, 83 quadrupole couplings of various elements lay typically 10% from the measured ones, and within 25% four times in five, though small ones can be far off."}, "notes": ["The gradients are for atoms at rest. Vzz is the tensor's principal value of largest size. A coupling is the size of eQVzz/h, for the isotope's tabulated quadrupole moment Q (Stone, IAEA, INDC(NDS)-0833, 2021).", "The remaining notes are on the crystal's structure and ground state.", "The gap in r²SCAN is typically 20 to 30% too narrow, by our tests."], "values": {"sites": {"Li": {"Vzz_1e21_V_per_m2": 0.024, "asymmetry": 0.0, "Vzz_axis": "along c", "isotope": "7Li", "quadrupole_coupling_size_MHz": 0.023, "highest_NQR_line_MHz": 0.011}, "Y": {"Vzz_1e21_V_per_m2": 1.02, "asymmetry": 0.0}, "S": {"Vzz_1e21_V_per_m2": -0.29, "asymmetry": 0.0, "isotope": "33S", "quadrupole_coupling_size_MHz": 0.479, "highest_NQR_line_MHz": 0.24}}}, "structure": {"cell": {"a": 3.909, "c": 18.524}, "sites": [["Li", "3a", 0, 0, 0], ["Y", "3b", 0, 0, 0.5], ["S", "6c", 0, 0, 0.2499]], "relaxed_in": "r²SCAN", "starting_structure": "a calculated one from the Materials Project"}, "ground_state": {"method": "r²SCAN", "program": "dft", "energy_above_hull_meV_per_atom": 0, "magnetic_order": "none"}, "run_times": {"this_property": ["r²SCAN single point with electric field gradients (4 atoms, 500 k-points): 4 s on 4 vCPUs (AMD EPYC)."]}}